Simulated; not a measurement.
{"formula": "Y2Cu2O2SeS", "space_group": "P4mm", "property": "relaxed structure and formation energy", "method": {"name": "r²SCAN", "program": "dft", "known_error": "On compounds other than oxides and halides in our tests, it missed measured formation enthalpies by 0.06 eV per atom and volumes by 1.6% on average. Its competing phases and elements may have used any of our builds. Put on one zero, their energies agreed within 0.13 meV per atom in nine of ten, but about one magnetic run in fifty ended in another state."}, "notes": ["A learned potential took the relaxation's first steps, and DFT finished it. No distortion of lower symmetry was looked for, except any that an order of spins or orbitals brings, so the crystal may be unstable against one.", "The hull is built from a list of measured and predicted phases of these elements, in the same method. Most of those were relaxed by a learned potential and then loosely by DFT, which in a few left the potential's cell as it was.", "In our tests the cohesive energies of 22 transition metals missed by 0.4 eV per atom on average, and a compound carries its elements' errors in proportion.", "A label such as Y1 counts that element's sites, in the structure's order.", "Our list of phases has no other structure of this formula, so none was compared.", "r²SCAN puts Cu's and Ag's filled d levels too high, so such a compound's gap is typically 0.6 to 1.1 eV too narrow, and can close."], "structure": {"cell": {"a": 3.842, "c": 8.544}, "sites": [["Y", "1a", 0, 0, 0], ["Y", "1b", 0.5, 0.5, 0.2635], ["Cu", "2c", 0.5, 0, 0.6544], ["O", "2c", 0.5, 0, 0.1316], ["Se", "1a", 0, 0, 0.46], ["S", "1b", 0.5, 0.5, 0.8146]], "relaxed_in": "r²SCAN", "before_relaxation": {"source": "a calculated one from the Open Quantum Materials Database", "space_group": "P4mm", "cell": {"a": 3.853, "c": 8.499}, "sites": [["Y", "1a", 0, 0, 0], ["Y", "1b", 0.5, 0.5, 0.268], ["Cu", "2c", 0.5, 0, 0.6554], ["O", "2c", 0.5, 0, 0.1337], ["Se", "1a", 0, 0, 0.4617], ["S", "1b", 0.5, 0.5, 0.817]]}}, "values": {"formation_energy_eV_per_atom": -2.216, "energy_above_hull_meV_per_atom": 42, "cohesive_energy_eV_per_atom": 5.61, "band_gap_eV": 1.86, "gap_is_direct": true, "least_direct_gap_eV": 1.86, "density_g_per_cm3": 5.9, "volume_Å3_per_atom": 15.77, "magnetic_order": "none", "dimensions_of_bonding": 3, "is_polar": true, "nearest_neighbours_Å": {"Y–O": 2.23, "Cu–S": 2.36, "Cu–Se": 2.54}, "neighbours": {"Y1": "4 O at 2.23 Å and 4 S at 3.14 Å", "Y2": "4 O at 2.23 Å and 4 Se at 3.19 Å [YO₄Se₄ square antiprism]", "Cu": "2 S at 2.36 Å, 2 Se at 2.54 Å and 4 Cu at 2.72 Å [CuS₂Se₂ tetrahedron, angles 98 to 112°]", "O": "4 Y at 2.23 Å", "Se": "4 Cu at 2.54 Å and 4 Y at 3.19 Å", "S": "4 Cu at 2.36 Å and 4 Y at 3.14 Å"}, "shortest_distances_of_other_pairs_Å": {"Y–Cu": 3.52, "Y–Y": 3.53}, "lowest_mixture_of_other_formulas": [{"formula": "Y2O2S", "space_group": "P-3m1", "share_of_atoms": 0.625, "formation_energy_eV_per_atom": -3.516, "structure_is_from": "the Materials Project"}, {"formula": "Cu3Se2", "space_group": "P-42_1m", "share_of_atoms": 0.312, "formation_energy_eV_per_atom": -0.191, "structure_is_from": "the Materials Project"}, {"formula": "Cu", "share_of_atoms": 0.062}], "energy_above_that_mixture_meV_per_atom": 42}, "notes_on_the_results": {"notes": ["Through its 4 O and 4 S, Y1 shares faces with 4 Y, edges with 4 Y and 4 Cu, and corners with 4 Y and 8 Cu. Through its 4 O and 4 Se, Y2 shares faces with 4 Y, edges with 4 Y and 4 Cu, and corners with 4 Y and 8 Cu. Through its 2 Se and 2 S, Cu shares edges with 4 Y and 4 Cu, and corners with 8 Y and 4 Cu (Cu–Se/S–Cu 98 to 109°).", "The formation energy is relative to hcp Y (ferromagnetic in r²SCAN, unlike the real metal; the moments lower that metal by about 40 meV per Y atom), fcc Cu, O₂ molecules, trigonal Se and orthorhombic S₈.", "No moments survive from a start with parallel spins.", "The band gap is direct, at Γ."]}, "run_times": {"relaxation_and_ground_state": ["The learned potential PET-MAD, first guess at the structure, which DFT may not use (8 atoms): 9 s on 4 vCPUs (Intel Xeon).", "r²SCAN single point, 2 runs (8 atoms): 11 s (294 k-points) and 13 s (72 k-points, spin-polarised) on 4 vCPUs (AMD EPYC).", "r²SCAN relaxation (8 atoms, 72 k-points, 6 steps): 19 s on 4 vCPUs (AMD EPYC).", "r²SCAN single point with band energies, 2 runs (8 atoms, 72 k-points): 8 s (bands at 3 k-points) and 14 s (bands at 63 k-points) on 4 vCPUs (AMD EPYC).", "Together these used 4.9 vCPU-minutes."]}}